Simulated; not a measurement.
{"material": "amorphous Ga₂Hf₂O₇ on Si₃Ge", "family": "amorphous insulators on silicon, germanium and other cubic channels", "design": {"channel": "Si3Ge", "host": "Hf", "guest": "Ga", "share": 0.5, "nitrogen": 0}, "what": "one periodic stack of amorphous Ga₂Hf₂O₇ and Si₃Ge(001), with two interfaces", "formula": "Ga22Hf22Ge24O93Si64", "method": "A stack is periodic, with two abrupt interfaces on Si₃Ge(001), and has no native oxide, interlayer, hydrogen or fixed charge. The insulator has just enough extra anions to take the electrons of the faces' cut bonds. The channel is an unstrained, ordered cell of eight atoms, and not a random alloy. The insulator was melted and quenched between the faces by the learned potential PET-MAD, with every mass set to 25 u, under restraints that keep the channel whole, its back bonds free of anions, the anions apart and the film unpolarised. Then r²SCAN relaxed it for up to about eight steps at one k-point, with the channel's inner planes held, and lined up the two sides by the potentials at their atoms. The insulator's edges are medians over 6 cells of the glass alone, which PET-MAD quenched and r²SCAN relaxed. They are from PBE0 with 1/ε∞ of exact exchange, in one snapshot of PET-MAD's zero-point and 300 K vibrations. The channel's edges are HSE06's at r²SCAN's lattice, with the valence edge raised as spin–orbit coupling raises r²SCAN's. The code is our DFT code, but for the channel's lattice and spin–orbit shift and the glass's ε∞, which are VASP's.", "check_against_measurements": {"summary": "This method failed its check, against internal photoemission from one group on 12 channels and photoemission from seven groups on silicon. Between channels, a change in the insulator's conduction edge over the channel's valence edge was 0.68 eV off (root mean square), where 0.5 was allowed and predicting no change gives 0.70. A change of insulator was 0.69 eV off for electrons, against 0.64, and 0.87 for holes, against 0.92. Without silica, both were about twice as far off as predicting no change. Against internal photoemission, the conduction edges of insulators other than silica lay 0.5 eV too low on silicon, on average, and 0.5 eV too high on germanium. Barriers for holes were 0.7 eV too high on average, and Al₂O₃'s and HfO₂'s on silicon 0.9 to 2.3 eV too high. Nine of the alloy channels weren't compared, SiGe among them. The channel's gap, which the barrier for electrons subtracts, is unchecked, as are the density, the permittivity and the bonds.", "properties": {}}, "caveats": ["The potential feels no long-range field, and it sets where the ions near the interface end up, and so the interface's dipole. Melting eight pairs again in r²SCAN moved their mean barriers by up to 0.7 eV, and the standard errors leave that out.", "A stack has a gap if r²SCAN gives it over 0.3 eV at its one k-point. The others are averaged in, and the mean is unsound if they are the majority.", "By our own rule, a cell is partly crystallised if its cations' strongest Bragg peak is over half a perfect crystal's. Glassy ones have 0.15 to 0.4 of it, and some lie between.", "The hybrid's gaps of these glasses can miss those of real films by about 2 eV either way. Silica's is 9.9 eV against a measured 8.9 (Afanas'ev and Stesmans, 2000)."], "against_photoemission": "This very pair wasn't compared. In the check's Al₂Hf₂O₇ on Si, the insulator's conduction edge over the channel's valence edge is 0.76 eV below one group's measured value, and the barrier for holes is 1.77 eV above one group's measured value. In the check's HfO₂ on Si, the insulator's conduction edge over the channel's valence edge is 0.65 eV below the median of 3 series of measurements (whose values span 0.1 eV), and the barrier for holes is 1.12 eV above the median of 6 series of measurements (whose values span 0.6 eV). In the check's Hf₀.₇Si₀.₃O₂ on Si, the insulator's conduction edge over the channel's valence edge is 0.37 eV below the median of 2 series of measurements (whose values span 0.5 eV), and the barrier for holes is 1.20 eV above the median of 2 series of measurements (whose values span 0.6 eV). In the check's Hf₀.₉Si₀.₁O₂ on Si, the insulator's conduction edge over the channel's valence edge is 0.25 eV below one group's measured value, and the barrier for holes is 0.63 eV above one group's measured value. This design may miss by another amount.", "this_stack": {"electron_barrier_ev": 1.525, "hole_barrier_ev": 3.156, "r2scan_gap_at_one_k_point_ev": 0.047}, "mean_of_all_stacks": {"electron_barrier_ev": 1.142, "hole_barrier_ev": 3.539, "percent_with_a_gap": 60.0}, "partly_crystallised": false, "strongest_bragg_peak_of_the_cations": 0.221, "mean_atom_of_the_channel_faces": {"bonds_to_insulator_anions": 2.125, "bonds_to_insulator_cations": 0.0, "bonds_along_the_face": 0.0, "share_with_under_four_bonds": 0.0}, "largest_force_left_ev_angstrom": 0.037, "quench_ps": 14.4, "structure_from_learned_potential": {"lattice_angstrom": [[10.99, 0.0, 0.0], [0.0, 10.99, 0.0], [0.0, 0.0, 31.666]], "sites_fractional": [["Si", 0.0216, 0.0301, 0.4329], ["Si", 0.2311, 0.231, 0.4343], ["Si", 0.0248, 0.5166, 0.4354], ["Si", 0.2298, 0.7258, 0.4313], ["Si", 0.5211, 0.0253, 0.4413], ["Si", 0.7328, 0.2293, 0.4377], ["Si", 0.5232, 0.5263, 0.4375], ["Si", 0.7377, 0.7232, 0.4376], ["Ge", 0.1256, 0.373, 0.3909], ["Si", 0.38, 0.1253, 0.3939], ["Ge", 0.1215, 0.8756, 0.3917], ["Si", 0.3814, 0.6264, 0.3912], ["Ge", 0.6225, 0.3734, 0.3948], ["Si", 0.8758, 0.1319, 0.3912], ["Ge", 0.6245, 0.8737, 0.3969], ["Si", 0.8785, 0.6225, 0.3925], ["Si", 0.9983, 0.2522, 0.3468], ["Ge", 0.2545, 0.0006, 0.3483], ["Si", 0.9972, 0.7494, 0.3477], ["Ge", 0.2542, 0.5005, 0.3474], ["Si", 0.4987, 0.2507, 0.3488], ["Ge", 0.7505, 0.9984, 0.3492], ["Si", 0.5019, 0.7541, 0.3484], ["Ge", 0.751, 0.4974, 0.3486], ["Si", 0.1236, 0.1264, 0.3037], ["Si", 0.3764, 0.3736, 0.3037], ["Si", 0.1236, 0.6264, 0.3037], ["Si", 0.3764, 0.8736, 0.3037], ["Si", 0.6236, 0.1264, 0.3037], ["Si", 0.8764, 0.3736, 0.3037], ["Si", 0.6236, 0.6264, 0.3037], ["Si", 0.8764, 0.8736, 0.3037], ["Si", 0.9986, 0.0014, 0.2613], ["Si", 0.2514, 0.2486, 0.2613], ["Si", 0.9986, 0.5014, 0.2613], ["Si", 0.2514, 0.7486, 0.2613], ["Si", 0.4986, 0.0014, 0.2613], ["Si", 0.7514, 0.2486, 0.2613], ["Si", 0.4986, 0.5014, 0.2613], ["Si", 0.7514, 0.7486, 0.2613], ["Ge", 0.1236, 0.3736, 0.2179], ["Si", 0.3764, 0.1264, 0.2179], ["Ge", 0.1236, 0.8736, 0.2179], ["Si", 0.3764, 0.6264, 0.2179], ["Ge", 0.6236, 0.3736, 0.2179], ["Si", 0.8764, 0.1264, 0.2179], ["Ge", 0.6236, 0.8736, 0.2179], ["Si", 0.8764, 0.6264, 0.2179], ["Si", 0.9986, 0.2486, 0.1735], ["Ge", 0.2514, 0.0014, 0.1735], ["Si", 0.9986, 0.7486, 0.1735], ["Ge", 0.2514, 0.5014, 0.1735], ["Si", 0.4986, 0.2486, 0.1735], ["Ge", 0.7514, 0.0014, 0.1735], ["Si", 0.4986, 0.7486, 0.1735], ["Ge", 0.7514, 0.5014, 0.1735], ["Si", 0.1236, 0.1264, 0.1302], ["Si", 0.3764, 0.3736, 0.1302], ["Si", 0.1236, 0.6264, 0.1302], ["Si", 0.3764, 0.8736, 0.1302], ["Si", 0.6236, 0.1264, 0.1302], ["Si", 0.8764, 0.3736, 0.1302], ["Si", 0.6236, 0.6264, 0.1302], ["Si", 0.8764, 0.8736, 0.1302], ["Si", 1.0, 0.9992, 0.0861], ["Si", 0.2483, 0.2522, 0.0863], ["Si", 0.9943, 0.5031, 0.0873], ["Si", 0.249, 0.7545, 0.0847], ["Si", 0.4955, 0.0022, 0.0874], ["Si", 0.7553, 0.2475, 0.0896], ["Si", 0.4924, 0.5076, 0.0888], ["Si", 0.7485, 0.7554, 0.0864], ["Ge", 0.112, 0.373, 0.043], ["Si", 0.3689, 0.1235, 0.043], ["Ge", 0.1043, 0.8583, 0.0389], ["Si", 0.3802, 0.631, 0.0411], ["Ge", 0.6184, 0.3711, 0.053], ["Si", 0.8733, 0.1277, 0.0438], ["Ge", 0.5995, 0.8602, 0.0433], ["Si", 0.8751, 0.63, 0.0431], ["Si", 0.0138, 0.2261, 0.9981], ["Ge", 0.2262, 0.0081, 0.9967], ["Si", 0.9963, 0.6705, 0.9823], ["Ge", 0.2255, 0.5212, 0.0016], ["Si", 0.5116, 0.2452, 0.0077], ["Ge", 0.7135, 0.0208, 0.005], ["Si", 0.5096, 0.6983, 0.9842], ["Ge", 0.7281, 0.4982, 0.0044], ["Hf", 0.6225, 0.6425, 0.6843], ["O", 0.6425, 0.0682, 0.7995], ["Ga", 0.4286, 0.4631, 0.9297], ["O", 0.1061, 0.6593, 0.7387], ["Hf", 0.4215, 0.3978, 0.7207], ["O", 0.8898, 0.1933, 0.5601], ["O", 0.9123, 0.3605, 0.6418], ["O", 0.7903, 0.2834, 0.4805], ["O", 0.255, 0.7416, 0.6629], ["Hf", 0.9141, 0.612, 0.7358], ["O", 0.8897, 0.0405, 0.8156], ["O", 0.835, 0.4433, 0.7332], ["O", 0.4726, 0.1656, 0.908], ["O", 0.6389, 0.0674, 0.5493], ["O", 0.3906, 0.2935, 0.6698], ["O", 0.7749, 0.7015, 0.7155], ["O", 0.9767, 0.0224, 0.9002], ["O", 0.8768, 0.918, 0.5595], ["O", 0.9286, 0.7792, 0.8554], ["O", 0.5898, 0.7445, 0.6364], ["O", 0.2806, 0.7729, 0.4766], ["Ga", 0.1954, 0.4119, 0.8975], ["Hf", 0.3145, 0.106, 0.8962], ["Ga", 0.7942, 0.0592, 0.5694], ["O", 0.3853, 0.9237, 0.6825], ["Ga", 0.1071, 0.0215, 0.657], ["O", 0.8291, 0.5661, 0.8824], ["Hf", 0.6352, 0.6784, 0.5811], ["O", 0.1444, 0.6563, 0.9849], ["O", 0.3433, 0.4495, 0.8746], ["O", 0.8184, 0.2913, 0.7995], ["O", 0.7719, 0.9766, 0.9558], ["O", 0.4499, 0.9876, 0.5917], ["O", 0.5563, 0.7663, 0.731], ["O", 0.2501, 0.4874, 0.7158], ["O", 0.5469, 0.6402, 0.8575], ["O", 0.7366, 0.0692, 0.6239], ["O", 0.8181, 0.6904, 0.5942], ["O", 0.3404, 0.0808, 0.8353], ["O", 0.5588, 0.2706, 0.6056], ["O", 0.951, 0.7729, 0.9488], ["O", 0.2271, 0.5271, 0.5291], ["O", 0.1082, 0.4057, 0.7953], ["O", 0.3862, 0.4873, 0.7836], ["O", 0.9455, 0.8178, 0.7585], ["Hf", 0.2102, 0.5391, 0.7763], ["Ga", 0.2574, 0.8099, 0.8259], ["O", 0.5802, 0.7941, 0.5408], ["O", 0.0435, 0.7708, 0.5334], ["Ga", 0.0128, 0.1813, 0.9013], ["O", 0.746, 0.3979, 0.9563], ["O", 0.1268, 0.6231, 0.4464], ["Ga", 0.1958, 0.4301, 0.5771], ["O", 0.448, 0.6293, 0.9392], ["Hf", 0.3112, 0.884, 0.6237], ["Hf", 0.8913, 0.5318, 0.618], ["Hf", 0.4506, 0.4037, 0.6163], ["O", 0.6931, 0.8068, 0.8888], ["Ga", 0.7707, 0.1466, 0.828], ["O", 0.294, 0.783, 0.766], ["O", 0.2555, 0.4797, 0.6275], ["Hf", 0.8951, 0.4391, 0.919], ["O", 0.0824, 0.9537, 0.7113], ["Ga", 0.7134, 0.3947, 0.7716], ["O", 0.9822, 0.5693, 0.6792], ["O", 0.6324, 0.6224, 0.4491], ["O", 0.9836, 0.4554, 0.4794], ["O", 0.0566, 0.3457, 0.5704], ["Ga", 0.9545, 0.3835, 0.8157], ["Ga", 0.918, 0.8546, 0.5067], ["Hf", 0.508, 0.7742, 0.8982], ["Hf", 0.9744, 0.8022, 0.5999], ["O", 0.7223, 0.8035, 0.8008], ["O", 0.9491, 0.3131, 0.8702], ["Ga", 0.4093, 0.8401, 0.7299], ["O", 0.1292, 0.9085, 0.6125], ["O", 0.4849, 0.5182, 0.677], ["Hf", 0.6227, 0.2583, 0.923], ["Ga", 0.784, 0.3547, 0.6826], ["O", 0.1162, 0.1269, 0.9859], ["Ga", 0.9578, 0.8968, 0.8131], ["O", 0.9221, 0.5619, 0.8051], ["O", 0.1741, 0.6594, 0.8278], ["O", 0.5335, 0.2918, 0.8181], ["O", 0.8054, 0.764, 0.4802], ["O", 0.9699, 0.2731, 0.9507], ["O", 0.2764, 0.9954, 0.9433], ["Ga", 0.5244, 0.9473, 0.5382], ["Hf", 0.7286, 0.6664, 0.842], ["O", 0.5956, 0.367, 0.7339], ["Hf", 0.4985, 0.4599, 0.8356], ["O", 0.7324, 0.1862, 0.8826], ["O", 0.6641, 0.516, 0.8077], ["Ga", 0.9111, 0.9058, 0.7079], ["O", 0.1798, 0.2375, 0.8967], ["O", 0.5616, 0.1024, 0.6724], ["O", 0.9849, 0.1218, 0.6473], ["O", 0.7714, 0.9953, 0.7172], ["O", 0.3131, 0.7757, 0.5726], ["O", 0.4767, 0.9832, 0.7557], ["Hf", 0.4657, 0.137, 0.7964], ["Ga", 0.016, 0.6307, 0.8509], ["Hf", 0.2126, 0.7086, 0.5293], ["O", 0.4659, 0.4823, 0.4814], ["O", 0.0555, 0.6298, 0.6075], ["O", 0.922, 0.8468, 0.6559], ["O", 0.6188, 0.1572, 0.9839], ["O", 0.8305, 0.4653, 0.5619], ["O", 0.3444, 0.351, 0.5642], ["Ga", 0.5717, 0.1066, 0.6067], ["O", 0.2618, 0.0776, 0.6481], ["Ga", 0.3465, 0.4081, 0.5094], ["O", 0.1274, 0.1286, 0.4459], ["Hf", 0.1673, 0.5912, 0.6679], ["O", 0.0648, 0.511, 0.8889], ["Ga", 0.7315, 0.1353, 0.6781], ["Hf", 0.8608, 0.8873, 0.9134], ["Hf", 0.9032, 0.3529, 0.5237], ["O", 0.2778, 0.2933, 0.4768], ["O", 0.9603, 0.9831, 0.4756], ["O", 0.3698, 0.8422, 0.8655], ["O", 0.3808, 0.2129, 0.7461], ["Hf", 0.656, 0.9145, 0.7597], ["O", 0.7357, 0.5132, 0.6556], ["O", 0.4821, 0.3399, 0.969], ["O", 0.5648, 0.4127, 0.8959], ["Hf", 0.3948, 0.1154, 0.6906], ["O", 0.5344, 0.5334, 0.5842], ["O", 0.9571, 0.535, 0.9657], ["O", 0.1276, 0.9012, 0.8056], ["Ga", 0.1277, 0.8296, 0.7494], ["O", 0.2646, 0.448, 0.9514], ["O", 0.5116, 0.8285, 0.9588], ["O", 0.6311, 0.1247, 0.4483], ["O", 0.4652, 0.9816, 0.4853], ["Ga", 0.9746, 0.2395, 0.609], ["O", 0.6365, 0.6216, 0.9851]]}, "structure_after_r2scan": {"lattice_angstrom": [[10.99, 0.0, 0.0], [0.0, 10.99, 0.0], [0.0, 0.0, 31.666]], "sites_fractional": [["Si", 0.0225, 0.0295, 0.4326], ["Si", 0.2328, 0.2289, 0.4342], ["Si", 0.0256, 0.5155, 0.4359], ["Si", 0.231, 0.7245, 0.4318], ["Si", 0.5209, 0.0256, 0.4406], ["Si", 0.7341, 0.2267, 0.4372], ["Si", 0.5229, 0.5253, 0.4369], ["Si", 0.7384, 0.7209, 0.4366], ["Ge", 0.1263, 0.3727, 0.3907], ["Si", 0.3806, 0.1246, 0.393], ["Ge", 0.1232, 0.8745, 0.3919], ["Si", 0.3811, 0.626, 0.3911], ["Ge", 0.6234, 0.3722, 0.3947], ["Si", 0.8767, 0.1306, 0.3907], ["Ge", 0.625, 0.8733, 0.3965], ["Si", 0.8797, 0.6206, 0.3919], ["Si", 0.9984, 0.2519, 0.3469], ["Ge", 0.2543, 0.0006, 0.3481], ["Si", 0.9977, 0.7493, 0.3479], ["Ge", 0.2542, 0.5008, 0.3473], ["Si", 0.499, 0.2506, 0.3486], ["Ge", 0.7506, 0.9986, 0.3489], ["Si", 0.5018, 0.7536, 0.3485], ["Ge", 0.7509, 0.4974, 0.3484], ["Si", 0.1236, 0.1264, 0.3037], ["Si", 0.3764, 0.3736, 0.3037], ["Si", 0.1236, 0.6264, 0.3037], ["Si", 0.3764, 0.8736, 0.3037], ["Si", 0.6236, 0.1264, 0.3037], ["Si", 0.8764, 0.3736, 0.3037], ["Si", 0.6236, 0.6264, 0.3037], ["Si", 0.8764, 0.8736, 0.3037], ["Si", 0.9986, 0.0014, 0.2613], ["Si", 0.2514, 0.2486, 0.2613], ["Si", 0.9986, 0.5014, 0.2613], ["Si", 0.2514, 0.7486, 0.2613], ["Si", 0.4986, 0.0014, 0.2613], ["Si", 0.7514, 0.2486, 0.2613], ["Si", 0.4986, 0.5014, 0.2613], ["Si", 0.7514, 0.7486, 0.2613], ["Ge", 0.1236, 0.3736, 0.2179], ["Si", 0.3764, 0.1264, 0.2179], ["Ge", 0.1236, 0.8736, 0.2179], ["Si", 0.3764, 0.6264, 0.2179], ["Ge", 0.6236, 0.3736, 0.2179], ["Si", 0.8764, 0.1264, 0.2179], ["Ge", 0.6236, 0.8736, 0.2179], ["Si", 0.8764, 0.6264, 0.2179], ["Si", 0.9986, 0.2486, 0.1735], ["Ge", 0.2514, 0.0014, 0.1735], ["Si", 0.9986, 0.7486, 0.1735], ["Ge", 0.2514, 0.5014, 0.1735], ["Si", 0.4986, 0.2486, 0.1735], ["Ge", 0.7514, 0.0014, 0.1735], ["Si", 0.4986, 0.7486, 0.1735], ["Ge", 0.7514, 0.5014, 0.1735], ["Si", 0.1236, 0.1264, 0.1302], ["Si", 0.3764, 0.3736, 0.1302], ["Si", 0.1236, 0.6264, 0.1302], ["Si", 0.3764, 0.8736, 0.1302], ["Si", 0.6236, 0.1264, 0.1302], ["Si", 0.8764, 0.3736, 0.1302], ["Si", 0.6236, 0.6264, 0.1302], ["Si", 0.8764, 0.8736, 0.1302], ["Si", 0.9995, 0.999, 0.0864], ["Si", 0.2477, 0.2508, 0.0862], ["Si", 0.9951, 0.5014, 0.0873], ["Si", 0.2499, 0.7525, 0.0846], ["Si", 0.4971, 0.9995, 0.0875], ["Si", 0.7552, 0.2467, 0.0897], ["Si", 0.4931, 0.5061, 0.0887], ["Si", 0.7488, 0.7545, 0.0862], ["Ge", 0.1092, 0.3684, 0.0423], ["Si", 0.3674, 0.1191, 0.0434], ["Ge", 0.1042, 0.8568, 0.0397], ["Si", 0.3787, 0.6267, 0.0403], ["Ge", 0.6163, 0.3673, 0.0526], ["Si", 0.8702, 0.1236, 0.0436], ["Ge", 0.5981, 0.8557, 0.0423], ["Si", 0.8732, 0.6249, 0.0433], ["Si", 0.0112, 0.2193, 0.9985], ["Ge", 0.2255, 0.0046, 0.9975], ["Si", 0.9904, 0.6601, 0.9821], ["Ge", 0.2234, 0.5159, 0.0016], ["Si", 0.5091, 0.2394, 0.0082], ["Ge", 0.7133, 0.0145, 0.005], ["Si", 0.5081, 0.6919, 0.9846], ["Ge", 0.7267, 0.4926, 0.0041], ["Hf", 0.6199, 0.6368, 0.6836], ["O", 0.6334, 0.0566, 0.8009], ["Ga", 0.4248, 0.4537, 0.9294], ["O", 0.1024, 0.6452, 0.7391], ["Hf", 0.4174, 0.3884, 0.7192], ["O", 0.8877, 0.1863, 0.5596], ["O", 0.9057, 0.3533, 0.6405], ["O", 0.7926, 0.2801, 0.4798], ["O", 0.2488, 0.739, 0.6648], ["Hf", 0.9127, 0.6009, 0.7358], ["O", 0.8783, 0.0246, 0.8154], ["O", 0.8285, 0.4364, 0.7331], ["O", 0.4663, 0.1568, 0.9074], ["O", 0.6335, 0.0658, 0.5489], ["O", 0.387, 0.2841, 0.6683], ["O", 0.783, 0.7048, 0.7106], ["O", 0.9723, 0.0124, 0.9], ["O", 0.8718, 0.9123, 0.5575], ["O", 0.9221, 0.7639, 0.8553], ["O", 0.5876, 0.7368, 0.636], ["O", 0.2826, 0.7693, 0.4772], ["Ga", 0.1914, 0.4033, 0.8974], ["Hf", 0.3091, 0.096, 0.8959], ["Ga", 0.7896, 0.0535, 0.5682], ["O", 0.4039, 0.9128, 0.6778], ["Ga", 0.0896, 0.0033, 0.6581], ["O", 0.8197, 0.5509, 0.8813], ["Hf", 0.6307, 0.6763, 0.5798], ["O", 0.1389, 0.6489, 0.985], ["O", 0.3389, 0.4395, 0.8739], ["O", 0.8129, 0.2793, 0.7989], ["O", 0.766, 0.9688, 0.955], ["O", 0.4414, 0.9879, 0.5908], ["O", 0.5522, 0.756, 0.731], ["O", 0.2474, 0.4782, 0.7147], ["O", 0.5419, 0.6288, 0.8574], ["O", 0.7332, 0.0597, 0.6229], ["O", 0.8129, 0.6824, 0.5931], ["O", 0.3349, 0.073, 0.8346], ["O", 0.5622, 0.2686, 0.6059], ["O", 0.9448, 0.7649, 0.9495], ["O", 0.2289, 0.5207, 0.5286], ["O", 0.1045, 0.3887, 0.794], ["O", 0.3817, 0.4746, 0.7829], ["O", 0.9389, 0.797, 0.7598], ["Hf", 0.2054, 0.5229, 0.7759], ["Ga", 0.2534, 0.8006, 0.8242], ["O", 0.5747, 0.7948, 0.5406], ["O", 0.0431, 0.7661, 0.5316], ["Ga", 0.0093, 0.1711, 0.9018], ["O", 0.7406, 0.3913, 0.9557], ["O", 0.1267, 0.6229, 0.4463], ["Ga", 0.197, 0.4221, 0.5763], ["O", 0.4494, 0.6186, 0.9392], ["Hf", 0.3058, 0.8806, 0.6237], ["Hf", 0.8875, 0.5261, 0.618], ["Hf", 0.4513, 0.3992, 0.6158], ["O", 0.6881, 0.7964, 0.8884], ["Ga", 0.7647, 0.1357, 0.8283], ["O", 0.2887, 0.7816, 0.764], ["O", 0.2542, 0.4764, 0.6265], ["Hf", 0.8897, 0.4276, 0.9182], ["O", 0.0631, 0.9295, 0.7102], ["Ga", 0.706, 0.3827, 0.7714], ["O", 0.9807, 0.5598, 0.6791], ["O", 0.6329, 0.6208, 0.4477], ["O", 0.9864, 0.4533, 0.4798], ["O", 0.0592, 0.3353, 0.5695], ["Ga", 0.9511, 0.3694, 0.8151], ["Ga", 0.9186, 0.852, 0.5051], ["Hf", 0.5029, 0.7642, 0.8981], ["Hf", 0.97, 0.7962, 0.5971], ["O", 0.7166, 0.7919, 0.7995], ["O", 0.9463, 0.3003, 0.8695], ["Ga", 0.4043, 0.8314, 0.7265], ["O", 0.1228, 0.9014, 0.6111], ["O", 0.4823, 0.5123, 0.6762], ["Hf", 0.6172, 0.248, 0.9232], ["Ga", 0.7783, 0.3472, 0.6824], ["O", 0.1145, 0.1219, 0.9856], ["Ga", 0.9483, 0.8817, 0.8127], ["O", 0.922, 0.5474, 0.8044], ["O", 0.1731, 0.6465, 0.8264], ["O", 0.5332, 0.2841, 0.8156], ["O", 0.8049, 0.7606, 0.4795], ["O", 0.9651, 0.2637, 0.9508], ["O", 0.2728, 0.9874, 0.9437], ["Ga", 0.5171, 0.9477, 0.5377], ["Hf", 0.7229, 0.6565, 0.8422], ["O", 0.5945, 0.3591, 0.7309], ["Hf", 0.4942, 0.4508, 0.8351], ["O", 0.7271, 0.1769, 0.8827], ["O", 0.6588, 0.5075, 0.8063], ["Ga", 0.8865, 0.868, 0.7065], ["O", 0.1764, 0.2285, 0.8971], ["O", 0.5594, 0.1012, 0.6712], ["O", 0.9817, 0.1189, 0.648], ["O", 0.7612, 0.98, 0.7169], ["O", 0.3083, 0.769, 0.5731], ["O", 0.4686, 0.9786, 0.7531], ["Hf", 0.4592, 0.1292, 0.7958], ["Ga", 0.0147, 0.6196, 0.8495], ["Hf", 0.2117, 0.7021, 0.529], ["O", 0.4686, 0.4807, 0.4813], ["O", 0.0507, 0.6244, 0.6074], ["O", 0.9134, 0.8499, 0.6513], ["O", 0.6157, 0.1511, 0.9842], ["O", 0.8333, 0.4575, 0.5613], ["O", 0.3466, 0.3443, 0.5638], ["Ga", 0.5683, 0.103, 0.6067], ["O", 0.2494, 0.0585, 0.6536], ["Ga", 0.3506, 0.4041, 0.5093], ["O", 0.1282, 0.1277, 0.4456], ["Hf", 0.165, 0.585, 0.6675], ["O", 0.0597, 0.5001, 0.8877], ["Ga", 0.7318, 0.1234, 0.6773], ["Hf", 0.8559, 0.8779, 0.9134], ["Hf", 0.9065, 0.3463, 0.5236], ["O", 0.2816, 0.2897, 0.4765], ["O", 0.9594, 0.9829, 0.475], ["O", 0.3654, 0.8312, 0.8642], ["O", 0.3785, 0.2071, 0.7452], ["Hf", 0.6476, 0.9075, 0.7604], ["O", 0.7324, 0.5062, 0.6564], ["O", 0.4772, 0.3311, 0.9689], ["O", 0.5587, 0.4, 0.895], ["Hf", 0.3926, 0.1057, 0.6906], ["O", 0.5325, 0.5299, 0.5831], ["O", 0.9526, 0.5259, 0.9639], ["O", 0.1184, 0.8871, 0.8057], ["Ga", 0.1195, 0.8181, 0.7491], ["O", 0.2601, 0.4429, 0.9508], ["O", 0.5064, 0.82, 0.958], ["O", 0.6316, 0.1233, 0.448], ["O", 0.4616, 0.983, 0.4842], ["Ga", 0.9727, 0.2325, 0.6085], ["O", 0.6379, 0.619, 0.9854]]}, "definitions": "The barrier for holes is the channel's valence edge less the insulator's, and that for electrons is the insulator's conduction edge less the channel's. By our own rule, the glass's valence edge passes over one filled level for every 20 anions, which in oxides usually puts it 0.2 to 0.7 eV under the highest, and with nitrogen can put it further. Its conduction edge passes over up to as many empty levels that are spread over fewer than ten atoms.", "run_times": ["r²SCAN and HSE06 on the channel's crystal in our DFT code (8 atoms): 120 s on 16 vCPUs (Intel Xeon).", "melt, quench and vibrations of the glass with PET-MAD, 6 runs (110 atoms): 1,076 to 1,685 s each on 4 vCPUs (Intel Xeon).", "r²SCAN relaxation of the glass in our DFT code, 6 runs (110 atoms): 216 to 539 s each on 16 vCPUs (AMD EPYC).", "levels of the glass in our DFT code, once with HSE06 and twice with dielectric-dependent PBE0, 6 runs (110 atoms): 463 to 854 s each on 16 vCPUs (AMD EPYC, Intel Xeon).", "melt and quench of the insulator on the channel with PET-MAD, 10 runs (225 atoms): 905 to 1,624 s each on 16 vCPUs (AMD EPYC, Intel Xeon).", "r²SCAN relaxation of the stack in our DFT code, 10 runs (225 atoms): 192 to 429 s each on 16 vCPUs (AMD EPYC, Intel Xeon)."]}